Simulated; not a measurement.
{"formula": "LaCe3Th2P6", "space_group": "C2/m", "property": "band gap", "method": {"name": "HSE06, without phonons or spin–orbit coupling", "program": "dft", "known_error": "In our tests HSE06 closed several narrow gaps, of up to 0.3 eV, and an optical one of 0.75 eV. A zero can also be false where the real crystal has a lower symmetry."}, "notes": ["The run keeps the crystal's symmetry, so it could miss a gap that needs orbitals or charges to order.", "The remaining notes are on the crystal's structure and ground state.", "r²SCAN leaves the 4f electron of trivalent Ce at the Fermi level, which can make an insulator a metal. A partly filled 4f shell has several states in r²SCAN, and a calculation can end in one that is up to 0.1 eV per atom above the lowest.", "r²SCAN+rVV10 can give a metal moments that are too large, or that the real one lacks, and can choose the wrong order."], "caution": "The crystal's structure or ground state is in some doubt; see the notes after the results.", "values": {"band_gap_eV": 0.0}, "structure": {"cell": {"a": 7.245, "b": 12.548, "c": 7.239, "beta": 109.48}, "sites": [["La", "2a", 0, 0, 0], ["Ce", "2d", 0, 0.5, 0.5], ["Ce", "4h", 0, 0.1653, 0.5], ["Th", "4g", 0, 0.333, 0], ["P", "4i", 0.2571, 0, 0.7522], ["P", "8j", 0.2473, 0.3302, 0.7515]], "relaxed_in": "r²SCAN+rVV10", "starting_structure": "a calculated one from the Alexandria database"}, "ground_state": {"method": "r²SCAN+rVV10", "program": "dft", "energy_above_hull_meV_per_atom": 2, "band_gap_eV": 0.0, "band_gap_with_spin_orbit_eV": 0.0, "magnetic_order": "antiferromagnetic", "kind_of_order_is_decided_in_this_method": false}, "notes_on_the_results": {"notes": ["The remaining notes are on the crystal's structure and ground state.", "The magnetic order is undecided, since the lowest states are too close to rank with confidence."]}, "run_times": {"this_property": ["HSE06 single point with band energies (24 atoms, 18 k-points, bands at 11 k-points, spin-polarised): 35 min on 32 vCPUs (Intel Xeon).", "PBEsol+U single point, with its SCF unconverged, 2 runs (24 atoms, 4 k-points, spin-polarised): 19 to 23 min each on 4 vCPUs (Intel Xeon).", "PBEsol+U single point, with its SCF unconverged (24 atoms, 4 k-points, spin-polarised): 7.0 min on 16 vCPUs (AMD EPYC).", "HSE06 single point, with its SCF unconverged, 2 runs (24 atoms, 18 k-points, spin-polarised): 9.2 to 20 min each on 32 vCPUs (Intel Xeon).", "Together these used 39 vCPU-hours."]}}